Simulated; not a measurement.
{"formula": "Ba2ZrTiO6", "space_group": "Fm-3m", "property": "point defect", "of": {"defect": "Zr on Ti's site"}, "method": {"name": "r²SCAN supercell at one k-point, searched from several starting structures in PBEsol, corrected for its size, and set against HSE06's band edges", "program": "VASP 6.6.1, with our DFT code for the band edges and the permittivity, and pydefect 0.10.1 for the correction", "known_error": "This sort of defect wasn't checked systematically, but donors' levels deeper than 0.1 eV were 0.4 eV from measured ones on average, and anion vacancies' 0.6 eV; formation energies were 0.5 eV off for Schottky and Frenkel pairs, nearly all in halides, and a like calculation of neutral oxygen vacancies was 0.8 eV off."}, "notes": ["Where Zr has a partly filled d or f shell, its levels are less sure, since r²SCAN misplaces such a shell.", "O₂ is taken as no richer than at 1000 K and 1 bar, and all else is at 0 K.", "An electron that might trap itself beside it wasn't sought. Only the nearest neighbours are listed, so longer bonds may be left out. In such a compound of Ti, HSE06's gap may be too wide as well as too narrow, and the levels' depths err with it. The edges' error also passes into the formation energies of charged states, and of those with a shallow or localised carrier.", "The remaining notes are on the crystal's structure and ground state.", "The gap in r²SCAN is typically 20 to 30% too narrow, by our tests."], "caution": "Some of these results are doubtful; see the notes after them.", "structure": {"cell": {"a": 8.191}, "sites": [["Ba", "8c", 0.25, 0.25, 0.25], ["Zr", "4a", 0, 0, 0], ["Ti", "4b", 0.5, 0.5, 0.5], ["O", "24e", 0.2573, 0, 0]], "relaxed_in": "r²SCAN", "starting_structure": "a calculated one from the Open Quantum Materials Database"}, "values": {"host_band_gap_eV": 3.87, "stable_charges": [0], "transition_levels": [], "formation_energy_with_fermi_level_at_valence_band_top_eV": {"0": 0.19}, "formation_energy_with_fermi_level_in_mid_gap_eV": 0.19}, "ground_state": {"method": "r²SCAN", "program": "our DFT code", "energy_above_hull_meV_per_atom": 1, "magnetic_order": "none"}, "notes_on_the_results": {"notes": ["Charges from +2 to −2 were calculated, in a supercell of 60 atoms whose images lie 10.0 Å apart. There, at one mean-value k-point, away from Γ, VASP relaxed 13 defect structures with PBEsol, and then, with r²SCAN, the best at each charge that the defect held. A relaxation stops, often at its first step in the second functional, once it is predicted to gain under 4 meV more in the first or 8 meV in the second, and that gain is counted. One that runs out of steps may have up to 50 meV left. The size correction (after Kumagai and Oba) uses a static permittivity of 130.", "Aligned by the mean electrostatic potential, HSE06's valence-band top lies 0.72 eV below r²SCAN's, and its conduction-band bottom 0.39 eV above r²SCAN's, whose gap is 2.76 eV with the supercell's settings. Unless it is said below, a deep level stays put while those edges move, so its depth changes by that edge's shift.", "At a charge of 0, it has 6 O at 2.07 Å, where Ti had 6 O at 1.99 Å. At a charge of +1 the defect has the localised hole. 42% of its orbital is on one O, with 30% in all on three more O nearby. The first O's 2 bonds to Zr, of 2.07 Å, lengthen by between 0.05 and 0.09 Å, and its 4 bonds to Ba, of 2.92 Å, lengthen by 0.03 Å. Farther out, two O at 2.93 Å move most, by 0.10 to 0.13 Å.", "At a charge of +2 it or the atoms near it can rearrange, but the best such structure that was found misses being stable by 0.37 eV where it comes nearest: it has 6 O at 1.96 to 2.14 Å, where Ti had 6 O at 1.99 Å, and 2 O atoms have moved 0.7 to 0.8 Å off their sites.", "These further numbers aren't settled. The distortion that traps the hole costs 0.68 eV, so that its light would peak at 3.13 eV.", "A hole traps itself beside it by 0.05 eV, and in the perfect crystal by 0.27 eV, so the defect hardly binds it, and the energy and levels at a charge of +1 aren't counted.", "These numbers aren't settled, and are only for information. With the Fermi level at the valence-band top, the formation energy came out at 0.50 eV at a charge of +2 and 0.13 eV at +1. A localised carrier's energy is from an orbital of the distorted cell without it, and moves with its band edge from r²SCAN to HSE06. Counted from the valence-band top, the runs put the level (+1/0) at 0.05 eV."]}, "run_times": {"this_property": ["Our DFT code, r²SCAN single point (10 atoms, 4×4×4 k-mesh): 6 s on 4 vCPUs (AMD EPYC).", "Our DFT code, HSE06 single point (10 atoms, 4×4×4 k-mesh): 10 s on 16 vCPUs (AMD EPYC).", "Our DFT code, r²SCAN single point with band energies (10 atoms, 5×5×5 k-mesh, bands at 4 k-points): 5 s on 4 vCPUs (AMD EPYC).", "Our DFT code, r²SCAN DFPT Γ-point phonons, permittivity and Born charges with their ground state (10 atoms, 5×5×5 k-mesh, further k-points of its own for the field's response): 14 s on 16 vCPUs (AMD EPYC).", "pydefect, finite-size charge corrections, 16 runs: 2 to 4 s each on 4 vCPUs (Intel Xeon), summing to 44 s.", "Its runs, timed or not, include those on the perfect crystal, and any on an element, but not those behind its hull of competing phases."]}}